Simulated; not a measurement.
{"formula": "SrGe(PO4)2", "space_group": "C2/c", "property": "infrared spectrum", "method": {"name": "r²SCAN, from the harmonic vibrations at Γ and the Born charges", "program": "dft", "known_error": "In our tests of r²SCAN on 200 measured infrared and Raman lines of 41 crystals, half of the frequencies were within 1.6% and nine in ten within 7%, soft ones worst, but no intensity was compared with a measurement."}, "notes": ["By symmetry, the optical modes are 16Ag + 17Bg, seen in Raman spectra alone; and 18Au + 18Bu, seen in infrared spectra alone.", "Only a few kinds of bond are examined in naming a mode's motion, so it may also stretch others.", "The lines are at their harmonic, transverse frequencies. Stability away from Γ wasn't calculated. Intensities are areas, averaged over directions and for a mole of the formula as it's written. A relative one has the largest as 100, and is null where symmetry forbids the line. Brackets give the direction of the field that is absorbed. Only the main shares of the kinetic energy are given.", "The remaining notes are on the crystal's structure and ground state.", "The gap in r²SCAN is typically 20 to 30% too narrow, by our tests."], "values": {"infrared_active_lines": 36, "strongest_line_cm-1": 955, "its_intensity_km_per_mol": 2141, "total_intensity_km_per_mol": 8762, "highest_polar_longitudinal_frequency_cm-1": 1230, "lines": [{"frequency_cm-1": 68, "symmetry": "Ag", "relative_intensity": null, "raman_active": true, "kinetic_energy": "Sr 73%, O 25%"}, {"frequency_cm-1": 101, "symmetry": "Bu (⊥ b)", "relative_intensity": 2, "raman_active": false, "kinetic_energy": "Sr 71%"}, {"frequency_cm-1": 102, "symmetry": "Au (∥ b)", "relative_intensity": 3, "raman_active": false, "kinetic_energy": "Sr 69%, O 16%"}, {"frequency_cm-1": 120, "symmetry": "Bg", "relative_intensity": null, "raman_active": true, "kinetic_energy": "O 55%, Sr 31%"}, {"frequency_cm-1": 123, "symmetry": "Bu (⊥ b)", "relative_intensity": 0, "raman_active": false, "kinetic_energy": "Ge 44%, O 39%, P 15%"}, {"frequency_cm-1": 130, "symmetry": "Bg", "relative_intensity": null, "raman_active": true, "kinetic_energy": "Sr 84%"}, {"frequency_cm-1": 144, "symmetry": "Bg", "relative_intensity": null, "raman_active": true, "kinetic_energy": "O 52%, Sr 46%"}, {"frequency_cm-1": 149, "symmetry": "Au (∥ b)", "relative_intensity": 0, "raman_active": false, "kinetic_energy": "O 54%, Ge 33%"}, {"frequency_cm-1": 151, "symmetry": "Ag", "relative_intensity": null, "raman_active": true, "kinetic_energy": "O 73%, Sr 25%", "motion": "turns PO₄ groups"}, {"frequency_cm-1": 158, "symmetry": "Bg", "relative_intensity": null, "raman_active": true, "kinetic_energy": "O 61%, Sr 35%"}, {"frequency_cm-1": 169, "symmetry": "Bu (⊥ b)", "relative_intensity": 10, "raman_active": false, "kinetic_energy": "Sr 60%, O 32%"}, {"frequency_cm-1": 171, "symmetry": "Au (∥ b)", "relative_intensity": 2, "raman_active": false, "kinetic_energy": "O 82%", "motion": "turns PO₄ groups"}, {"frequency_cm-1": 188, "symmetry": "Ag", "relative_intensity": null, "raman_active": true, "kinetic_energy": "O 75%, P 24%", "motion": "shifts PO₄ groups"}, {"frequency_cm-1": 200, "symmetry": "Bu (⊥ b)", "relative_intensity": 0, "raman_active": false, "kinetic_energy": "O 90%", "motion": "turns PO₄ groups"}, {"frequency_cm-1": 216, "symmetry": "Au (∥ b)", "relative_intensity": 0, "raman_active": false, "kinetic_energy": "O 62%, P 25%"}, {"frequency_cm-1": 225, "symmetry": "Bg", "relative_intensity": null, "raman_active": true, "kinetic_energy": "O 74%, P 25%", "motion": "shifts PO₄ groups"}, {"frequency_cm-1": 230, "symmetry": "Ag", "relative_intensity": null, "raman_active": true, "kinetic_energy": "O 80%, P 19%", "motion": "shifts PO₄ groups"}, {"frequency_cm-1": 232, "symmetry": "Bu (⊥ b)", "relative_intensity": 5, "raman_active": false, "kinetic_energy": "O 72%, Ge 16%", "motion": "turns PO₄ groups"}, {"frequency_cm-1": 237, "symmetry": "Ag", "relative_intensity": null, "raman_active": true, "kinetic_energy": "O 74%, P 26%", "motion": "shifts PO₄ groups"}, {"frequency_cm-1": 249, "symmetry": "Au (∥ b)", "relative_intensity": 0, "raman_active": false, "kinetic_energy": "Ge 64%, O 32%"}, {"frequency_cm-1": 263, "symmetry": "Au (∥ b)", "relative_intensity": 4, "raman_active": false, "kinetic_energy": "O 92%", "motion": "turns PO₄ groups"}, {"frequency_cm-1": 283, "symmetry": "Bg", "relative_intensity": null, "raman_active": true, "kinetic_energy": "O 82%, P 18%"}, {"frequency_cm-1": 286, "symmetry": "Ag", "relative_intensity": null, "raman_active": true, "kinetic_energy": "O 100%", "motion": "turns PO₄ groups"}, {"frequency_cm-1": 296, "symmetry": "Bu (⊥ b)", "relative_intensity": 0, "raman_active": false, "kinetic_energy": "O 52%, Ge 46%"}, {"frequency_cm-1": 300, "symmetry": "Au (∥ b)", "relative_intensity": 33, "raman_active": false, "kinetic_energy": "O 49%, Ge 48%"}, {"frequency_cm-1": 303, "symmetry": "Bg", "relative_intensity": null, "raman_active": true, "kinetic_energy": "O 81%, P 18%"}, {"frequency_cm-1": 315, "symmetry": "Bu (⊥ b)", "relative_intensity": 19, "raman_active": false, "kinetic_energy": "Ge 60%, O 30%"}, {"frequency_cm-1": 320, "symmetry": "Au (∥ b)", "relative_intensity": 0, "raman_active": false, "kinetic_energy": "O 46%, Ge 41%"}, {"frequency_cm-1": 328, "symmetry": "Bu (⊥ b)", "relative_intensity": 2, "raman_active": false, "kinetic_energy": "O 85%", "motion": "turns PO₄ groups"}, {"frequency_cm-1": 337, "symmetry": "Bg", "relative_intensity": null, "raman_active": true, "kinetic_energy": "O 89%"}, {"frequency_cm-1": 386, "symmetry": "Au (∥ b)", "relative_intensity": 0, "raman_active": false, "kinetic_energy": "O 75%"}, {"frequency_cm-1": 396, "symmetry": "Ag", "relative_intensity": null, "raman_active": true, "kinetic_energy": "O 80%, P 20%"}, {"frequency_cm-1": 424, "symmetry": "Bu (⊥ b)", "relative_intensity": 3, "raman_active": false, "kinetic_energy": "O 65%, Ge 29%", "motion": "bends PO₄ groups"}, {"frequency_cm-1": 432, "symmetry": "Ag", "relative_intensity": null, "raman_active": true, "kinetic_energy": "O 95%", "motion": "bends PO₄ groups"}, {"frequency_cm-1": 433, "symmetry": "Bg", "relative_intensity": null, "raman_active": true, "kinetic_energy": "O 93%", "motion": "bends PO₄ groups"}, {"frequency_cm-1": 443, "symmetry": "Bu (⊥ b)", "relative_intensity": 14, "raman_active": false, "kinetic_energy": "O 70%, Ge 25%"}, {"frequency_cm-1": 461, "symmetry": "Au (∥ b)", "relative_intensity": 0, "raman_active": false, "kinetic_energy": "O 88%", "motion": "bends PO₄ groups"}, {"frequency_cm-1": 464, "symmetry": "Ag", "relative_intensity": null, "raman_active": true, "kinetic_energy": "O 97%", "motion": "bends PO₄ groups"}, {"frequency_cm-1": 499, "symmetry": "Bg", "relative_intensity": null, "raman_active": true, "kinetic_energy": "O 99%", "motion": "bends PO₄ groups"}, {"frequency_cm-1": 502, "symmetry": "Au (∥ b)", "relative_intensity": 2, "raman_active": false, "kinetic_energy": "O 82%", "motion": "bends PO₄ groups"}, {"frequency_cm-1": 513, "symmetry": "Bu (⊥ b)", "relative_intensity": 3, "raman_active": false, "kinetic_energy": "O 93%", "motion": "bends PO₄ groups"}, {"frequency_cm-1": 543, "symmetry": "Bu (⊥ b)", "relative_intensity": 11, "raman_active": false, "kinetic_energy": "O 74%, P 25%", "motion": "bends PO₄ groups"}, {"frequency_cm-1": 543, "symmetry": "Au (∥ b)", "relative_intensity": 0, "raman_active": false, "kinetic_energy": "O 75%, P 18%", "motion": "bends PO₄ groups"}, {"frequency_cm-1": 544, "symmetry": "Ag", "relative_intensity": null, "raman_active": true, "kinetic_energy": "O 69%, P 31%", "motion": "bends PO₄ groups"}, {"frequency_cm-1": 563, "symmetry": "Bg", "relative_intensity": null, "raman_active": true, "kinetic_energy": "O 72%, P 28%", "motion": "bends PO₄ groups"}, {"frequency_cm-1": 569, "symmetry": "Ag", "relative_intensity": null, "raman_active": true, "kinetic_energy": "O 70%, P 30%", "motion": "bends PO₄ groups"}, {"frequency_cm-1": 579, "symmetry": "Bg", "relative_intensity": null, "raman_active": true, "kinetic_energy": "O 76%, P 24%", "motion": "bends PO₄ groups"}, {"frequency_cm-1": 585, "symmetry": "Au (∥ b)", "relative_intensity": 2, "raman_active": false, "kinetic_energy": "O 63%, P 30%", "motion": "bends PO₄ groups"}, {"frequency_cm-1": 591, "symmetry": "Bu (⊥ b)", "relative_intensity": 1, "raman_active": false, "kinetic_energy": "O 65%, P 27%", "motion": "bends PO₄ groups"}, {"frequency_cm-1": 649, "symmetry": "Bg", "relative_intensity": null, "raman_active": true, "kinetic_energy": "O 68%, P 32%", "motion": "bends PO₄ groups"}, {"frequency_cm-1": 669, "symmetry": "Ag", "relative_intensity": null, "raman_active": true, "kinetic_energy": "O 82%, P 18%", "motion": "bends PO₄ groups"}, {"frequency_cm-1": 670, "symmetry": "Bu (⊥ b)", "relative_intensity": 17, "raman_active": false, "kinetic_energy": "O 63%, P 30%", "motion": "bends PO₄ groups"}, {"frequency_cm-1": 701, "symmetry": "Au (∥ b)", "relative_intensity": 0, "raman_active": false, "kinetic_energy": "O 68%, P 21%", "motion": "bends PO₄ groups"}, {"frequency_cm-1": 925, "symmetry": "Bg", "relative_intensity": null, "raman_active": true, "kinetic_energy": "O 62%, P 38%", "motion": "stretches P–O antisymmetrically"}, {"frequency_cm-1": 931, "symmetry": "Ag", "relative_intensity": null, "raman_active": true, "kinetic_energy": "O 60%, P 40%", "motion": "stretches P–O antisymmetrically"}, {"frequency_cm-1": 955, "symmetry": "Au (∥ b)", "relative_intensity": 100, "raman_active": false, "kinetic_energy": "O 61%, P 39%", "motion": "stretches P–O antisymmetrically"}, {"frequency_cm-1": 960, "symmetry": "Bu (⊥ b)", "relative_intensity": 1, "raman_active": false, "kinetic_energy": "O 62%, P 38%", "motion": "stretches P–O antisymmetrically"}, {"frequency_cm-1": 978, "symmetry": "Ag", "relative_intensity": null, "raman_active": true, "kinetic_energy": "O 74%, P 26%", "motion": "stretches P–O antisymmetrically"}, {"frequency_cm-1": 986, "symmetry": "Bu (⊥ b)", "relative_intensity": 33, "raman_active": false, "kinetic_energy": "O 83%, P 16%", "motion": "stretches P–O"}, {"frequency_cm-1": 996, "symmetry": "Bg", "relative_intensity": null, "raman_active": true, "kinetic_energy": "O 98%", "motion": "stretches P–O symmetrically"}, {"frequency_cm-1": 1009, "symmetry": "Au (∥ b)", "relative_intensity": 2, "raman_active": false, "kinetic_energy": "O 92%", "motion": "stretches P–O"}, {"frequency_cm-1": 1053, "symmetry": "Ag", "relative_intensity": null, "raman_active": true, "kinetic_energy": "O 89%", "motion": "stretches P–O"}, {"frequency_cm-1": 1074, "symmetry": "Bu (⊥ b)", "relative_intensity": 57, "raman_active": false, "kinetic_energy": "O 78%, P 22%", "motion": "stretches P–O"}, {"frequency_cm-1": 1075, "symmetry": "Au (∥ b)", "relative_intensity": 0, "raman_active": false, "kinetic_energy": "O 68%, P 31%", "motion": "stretches P–O antisymmetrically"}, {"frequency_cm-1": 1134, "symmetry": "Bu (⊥ b)", "relative_intensity": 77, "raman_active": false, "kinetic_energy": "O 62%, P 38%", "motion": "stretches P–O antisymmetrically"}, {"frequency_cm-1": 1147, "symmetry": "Bg", "relative_intensity": null, "raman_active": true, "kinetic_energy": "O 58%, P 42%", "motion": "stretches P–O antisymmetrically"}, {"frequency_cm-1": 1150, "symmetry": "Au (∥ b)", "relative_intensity": 0, "raman_active": false, "kinetic_energy": "O 57%, P 43%", "motion": "stretches P–O antisymmetrically"}, {"frequency_cm-1": 1183, "symmetry": "Bg", "relative_intensity": null, "raman_active": true, "kinetic_energy": "O 69%, P 31%", "motion": "stretches P–O antisymmetrically"}, {"frequency_cm-1": 1206, "symmetry": "Ag", "relative_intensity": null, "raman_active": true, "kinetic_energy": "O 58%, P 42%", "motion": "stretches P–O antisymmetrically"}]}, "structure": {"cell": {"a": 16.241, "b": 5.077, "c": 7.898, "beta": 115.28}, "sites": [["Sr", "4e", 0, 0.6979, 0.25], ["Ge", "4c", 0.25, 0.25, 0], ["P", "8f", 0.1473, 0.2411, 0.263], ["O", "8f", 0.0524, 0.2731, 0.1097], ["O", "8f", 0.1505, 0.0219, 0.8683], ["O", "8f", 0.1645, 0.4723, 0.404], ["O", "8f", 0.2252, 0.2345, 0.2043]], "relaxed_in": "r²SCAN", "starting_structure": "a measured one from the Crystallography Open Database"}, "ground_state": {"method": "r²SCAN", "program": "dft", "energy_above_hull_meV_per_atom": 0, "magnetic_order": "none"}, "notes_on_the_results": {"notes": ["The Born charges, as means over directions and each element's atoms, are 2.57 for Sr, 4.25 for Ge, 3.60 for P and −1.75 for O. A line's dipole needn't follow from the mean Born charges, since their principal values run from −2.97 to −1.07 for O."]}, "run_times": {"this_property": ["r²SCAN DFPT Γ-point phonons, permittivity and Born charges with their ground state (24 atoms, 36 k-points, further k-points of its own for the field's response): 62 s on 16 vCPUs (AMD EPYC)."]}}